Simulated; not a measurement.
{"formula": "BaSi4O9", "space_group": "P321", "property": "point defect", "of": {"defect": "K on Ba's site"}, "method": {"name": "HSE06 supercell at one k-point, with the atoms held where r²SCAN left them after a search in PBEsol, and corrected for its size", "program": "VASP 6.6.1, with our DFT code for the band gap and the permittivities, and pydefect 0.10.1 for the correction", "known_error": "Only two deep acceptors' levels were checked, which were 0.06 and 0.13 eV deeper than measured; it binds localised holes less deeply than our study in r²SCAN, by up to 2 eV in the widest gaps."}, "notes": ["Charges from +1 to −1 were calculated, in a supercell of 126 atoms whose images lie 11.3 Å apart. There, at one mean-value k-point, away from Γ, VASP relaxed ten defect structures with PBEsol, and then, with r²SCAN, the best at each charge that the defect held. A relaxation stops, often at its first step in the second functional, once it is predicted to gain under 4 meV more in the first or 8 meV in the second, and that gain is counted. One that runs out of steps may have up to 50 meV left. The size correction (after Kumagai and Oba) uses a static permittivity of 8.3 to 9.2 by axis.", "Only the nearest neighbours are listed, so longer bonds may be left out.", "The remaining notes are on the crystal's structure and ground state.", "The measured crystal that matches it was made under high pressure, and may be only metastable at normal pressure.", "A real form can lie above another if it is made at high pressure or temperature. DFT can also misrank two forms, as r²SCAN puts rutile above anatase, and hcp Co above bcc.", "The gap in r²SCAN is typically 20 to 30% too narrow, by our tests."], "caution": "Some of these results are doubtful; see the notes after them.", "structure": {"cell": {"a": 11.266, "c": 4.487}, "sites": [["Ba", "3e", 0.3343, 0, 0], ["Si", "1a", 0, 0, 0], ["Si", "2d", "1/3", "2/3", 0.9032], ["Si", "3f", 0.8188, 0, 0.5], ["Si", "6g", 0.1477, 0.6649, 0.4125], ["O", "3f", 0.5289, 0, 0.5], ["O", "6g", 0.0713, 0.1491, 0.7657], ["O", "6g", 0.1114, 0.7863, 0.33], ["O", "6g", 0.186, 0.6018, 0.1308], ["O", "6g", 0.2586, 0.7406, 0.6759]], "relaxed_in": "r²SCAN", "starting_structure": "a measured one from the Crystallography Open Database"}, "values": {"host_band_gap_eV": 6.45, "stable_charges": [0, -1], "further_charges_may_be_stable": true, "transition_levels": [{"charges": "0/-1", "above_valence_band_eV": null, "below_conduction_band_eV": null}]}, "ground_state": {"method": "r²SCAN", "program": "our DFT code", "energy_above_hull_meV_per_atom": 30, "magnetic_order": "none"}, "notes_on_the_results": {"notes": ["VASP then ran HSE06 on two of the defect's structures and on the perfect cell, with the atoms held. Those are the states that were stable in r²SCAN or might become so, and the hybrid hasn't tested any other charge. The valence-band top is the perfect cell's highest level, moved by r²SCAN's step from its k-point to the true top, and the gap of 6.5 eV is HSE06's by our DFT code.", "As the Fermi level rises through the gap, the defect's charge goes from 0 to −1. (0/−1) isn't settled: at a charge of 0, the study in r²SCAN, with self-interaction taken out, traps its hole, and the hybrid binds it less than that study does, and by under 0.6 eV if at all, on a structure from that study. It isn't known whether the defect can turn positive.", "Counting from the valence-band top, the study from r²SCAN's energies, in the same gap, has (0/−1) at 1.44 eV. That study's energy at a charge of 0 isn't plain r²SCAN's, whose self-interaction tends to spread a carrier. The trapped hole's energy is taken from its orbital, as calculated in the same structure without that carrier.", "At a charge of −1, it has 10 O at 2.78 to 3.21 Å, where Ba had 10 O at 2.74 to 3.14 Å.", "With self-interaction taken out, the study in r²SCAN traps a hole 1.44 eV from the valence-band top, at a charge of 0. Methods can differ by half an eV or more on such a carrier, even on one structure.", "These further numbers aren't settled. A state at a charge of 0 isn't counted, since a carrier is bound less than in r²SCAN with its self-interaction taken out. If it is counted, then by HSE06's own states, at 0 and −1, (0/−1) lies 0.55 eV above the valence-band top.", "No starting structure put a second hole into the first one's distortion, so a state with two may lie lower than any here, which would deepen its level or add one.", "HSE06 often makes so wide a gap too narrow, by a few tenths of an eV or, in the widest, by over 2 eV, so levels may lie further from one edge or both than is given, and one just inside the true gap may be missed.", "The remaining notes are on the crystal's structure and ground state.", "The crystal's relaxation began in space group P3 with 42 atoms in the primitive cell, and ended within 0.03 Å of the higher symmetry of space group P321.", "Another structure of this formula, one from the Materials Project in space group P-6c2, lies 21 meV per atom below the crystal."]}, "run_times": {"this_property": ["Our DFT code, r²SCAN single point (42 atoms, 20 k-points): 67 s on 4 vCPUs (AMD EPYC 7R43).", "Our DFT code, HSE06 single point with band energies (42 atoms, 20 k-points, bands at 1 k-point): 3.0 min on 16 vCPUs (AMD EPYC).", "Our DFT code, r²SCAN single point with band energies (42 atoms, 45 k-points, bands at 4 k-points): 14 s on 16 vCPUs (AMD EPYC).", "Our DFT code, r²SCAN DFPT Γ-point phonons, permittivity and Born charges with their ground state (42 atoms, 20 k-points, further k-points of its own for the field's response): 2.5 min on 16 vCPUs (AMD EPYC).", "pydefect, finite-size charge corrections, 19 runs: 2 to 4 s each on 4 vCPUs, summing to 51 s.", "Its runs, timed or not, include those on the perfect crystal, and the semilocal search for the defect's structures."]}}